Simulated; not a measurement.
{"material": "amorphous SiO₂/largely crystalline HfO₂ with an oxide layer of Al", "family": "dipole layers between amorphous silica and largely crystalline hafnia", "design": {"dopant": "Al", "codopant": null, "share": 50}, "added_cations_1e14_per_cm2": {"Al": 7.26}, "method": "Learned potentials made this structure. NEP89 quenched the two films, and PET-MAD relaxed them, and then, with every mass set to 25 u, melted the middle of the stack at 5000 K, held it at 3200 K for 4.5 ps, cooled it to 1400 K in 9 ps and then to 100 K, and relaxed it. r²SCAN at 500 eV (PAW, Γ point, dipole correction) then relaxed it for up to 12 steps, towards 0.12 eV/Å. Atoms tagged 0 stayed where the potentials put them, and those tagged 2 moved as one body. The undoped stacks' and crystalline oxides' values were calculated beforehand in the DFT code, with the same PAW files. A threshold shift is the vacuum step of a blank, which is the same stack with a layer of HfO₂, less this stack's.", "check_against_measurements": "This method missed its check: for six elements, differences between mean shifts were 0.32 V off, where 0.25 was allowed and predicting no change gives 0.44. That supports a large change's direction, and not its size. The other quantities are unchecked. Measured with Al alone, in other stacks: +40 mV for each 10¹⁴/cm² (Suarez-Segovia et al., IEEE Electron Device Letters), and +0.12 V for 0.56 nm of its oxide (Zheng et al., IEEE Transactions on Electron Devices, 2022).", "limits": "There is no silicon channel, gate metal or fixed charge, and the layer was put at the interface by hand. The potentials have no explicit long-range electrostatics. PET-MAD's energies favour large dipoles more than r²SCAN's do, so it probably exaggerates differences between layers. The slab's free faces can set its gap. The melt's height is fixed by an assumed volume for each oxide, which the added thickness mostly repeats.", "note": "This is one small glass. Its step scatters from glass to glass by 0.6 to 1.2 V, depending on the layer, so only the mean of many is a prediction. A state's shares are as the DFT code divides it among the atoms, and another division would give other shares.", "zero_of_the_shifts": "The blank only adds HfO₂ to HfO₂, which should shift nothing, yet its vacuum step lies 0.26 ± 0.05 V from that of the stack with no layer, for an unknown cause. So the zero of these shifts is unsure by about that much, and those from the blank were mostly more negative than the measured ones.", "threshold_shift_of_all_cells_V": {"mean": 0.183, "standard_error": 0.08, "cells": 128, "mean_from_the_stack_with_no_layer": 0.448}, "r2SCAN": {"vacuum_step_hafnia_less_silica_eV": -2.266, "slab_gap_eV": 3.604, "highest_filled_state_shares": {"Si": 0.02, "O": 0.95, "Hf": 0.01, "Al": 0.01}, "lowest_empty_state_shares": {"Si": 0.0, "O": 0.39, "Hf": 0.6, "Al": 0.0}, "threshold_shift_V": 0.425, "largest_force_left_eV_per_angstrom": 0.1, "dopants": {"Al": {"effective_coordination_number": 4.15, "oxygen_bond_angstrom": 1.81, "share_of_its_oxygens_on_Si": 0.2, "share_of_its_oxygens_on_Hf": 0.72}}, "Si_O_Si_bridges": 44, "oxygens_on_one_Si": 8, "O_O_bonds": 0}, "structure_from_the_learned_potentials": {"cell_angstrom": [10.5, 10.5, 29.0], "elements": "Si O O O O Si Si O O O Si O Si O O Si Si O Si Si O O O O O O O Si O O Si O O O O O O O Si O Si Si O O Si O Si O O O O Si O O O O Si O O O Si O O Si O O Si O O Si Si Si O O O O Hf O O Hf Hf O O O O O Hf O O O O O Hf O O O Hf O O O O O O Hf O O Hf Hf Hf O O O O O Hf O O Hf Hf Hf O O Hf O O Hf O O O O Hf Hf O O Hf O Hf O Hf Hf O Hf Hf O Al O Al O O O Al O O Al O Al O Al O O Al Al O O", "tags": "11111010010010001101010101001101001111001001101010010010000111100101101111211121121112111212112221221111212212122111111222222121212211222212222211111111111111111111", "positions_angstrom": [[8.063, 4.619, 15.731], [8.986, 7.993, 10.978], [2.256, 8.281, 10.876], [7.064, 1.849, 13.399], [6.715, 3.677, 15.981], [1.683, 9.349, 6.19], [9.212, 6.784, 9.893], [3.358, 4.165, 8.785], [4.925, 0.256, 5.947], [0.369, 9.498, 12.262], [9.61, 0.079, 6.374], [5.833, 0.377, 8.414], [3.14, 1.662, 11.617], [0.012, 7.313, 9.066], [5.95, 8.423, 5.618], [5.747, 9.278, 8.684], [8.307, 2.064, 10.33], [0.336, 4.323, 12.668], [7.364, 8.308, 6.462], [8.562, 1.094, 12.998], [2.105, 6.207, 8.033], [1.554, 6.172, 15.38], [8.967, 1.576, 6.196], [9.905, 1.97, 13.198], [4.511, 8.769, 7.738], [5.827, 8.795, 10.19], [7.072, 8.589, 8.045], [4.584, 9.181, 6.144], [9.714, 2.812, 10.752], [5.892, 0.044, 12.005], [1.116, 0.447, 8.495], [1.73, 2.407, 11.853], [8.209, 4.13, 6.886], [3.106, 8.949, 5.466], [7.328, 5.212, 19.91], [2.978, 6.44, 12.869], [8.474, 0.75, 11.379], [6.816, 8.05, 12.691], [8.014, 2.541, 7.118], [8.266, 6.064, 8.786], [9.979, 8.134, 12.31], [0.682, 6.831, 7.661], [0.907, 7.991, 6.583], [2.815, 0.122, 11.999], [5.823, 8.933, 11.817], [1.533, 2.036, 8.48], [0.189, 2.83, 12.088], [8.243, 2.182, 8.69], [1.512, 5.122, 10.423], [2.145, 10.183, 7.501], [6.48, 2.259, 6.71], [1.668, 9.702, 11.311], [10.131, 0.107, 7.931], [10.202, 5.732, 7.005], [4.495, 2.177, 12.397], [7.892, 6.78, 6.293], [8.597, 5.654, 7.237], [3.987, 2.076, 7.52], [8.492, 9.428, 6.054], [9.492, 5.495, 10.816], [0.419, 5.479, 11.569], [3.744, 6.35, 10.262], [6.772, 2.45, 10.871], [5.31, 1.259, 7.151], [0.48, 10.253, 5.496], [3.562, 1.846, 10.07], [3.064, 2.584, 8.718], [1.144, 10.469, 10.004], [4.392, 8.339, 12.202], [2.675, 5.5, 9.353], [3.357, 7.287, 11.565], [6.009, 1.645, 12.101], [5.374, 4.018, 18.698], [0.156, 7.412, 19.659], [1.896, 9.25, 21.72], [1.429, 2.889, 15.536], [6.172, 1.454, 15.756], [4.429, 2.668, 15.552], [8.894, 9.25, 21.718], [4.937, 4.408, 16.596], [2.193, 7.173, 19.478], [3.646, 8.924, 23.532], [3.368, 2.297, 19.48], [9.164, 3.493, 15.445], [10.073, 10.133, 19.705], [1.892, 1.277, 21.518], [1.83, 3.643, 19.171], [6.771, 7.827, 19.422], [3.143, 8.215, 15.686], [5.395, 3.998, 21.718], [5.195, 9.172, 17.639], [8.896, 4.002, 21.722], [5.42, 5.981, 19.436], [4.254, 5.593, 15.282], [3.645, 1.231, 23.472], [0.144, 6.483, 23.483], [3.647, 10.363, 22.002], [7.474, 8.278, 15.515], [7.145, 6.482, 23.478], [1.896, 4.002, 21.717], [4.176, 7.711, 19.598], [9.99, 0.924, 16.825], [6.957, 10.439, 19.785], [5.301, 2.152, 19.438], [0.148, 3.672, 23.532], [5.529, 1.533, 17.671], [5.395, 7.778, 23.108], [0.144, 10.365, 22.003], [6.737, 7.98, 17.305], [7.144, 3.672, 23.534], [0.98, 1.883, 18.909], [0.144, 8.926, 23.531], [8.893, 1.278, 21.522], [3.388, 5.27, 19.884], [9.152, 9.575, 15.769], [5.049, 10.487, 15.224], [3.959, 10.359, 19.864], [8.95, 4.444, 18.884], [9.033, 8.328, 19.762], [8.894, 7.778, 23.109], [8.896, 6.529, 21.524], [3.646, 6.482, 23.48], [5.394, 2.526, 23.108], [5.393, 1.277, 21.522], [0.145, 1.232, 23.475], [2.22, 0.335, 18.85], [7.143, 8.923, 23.533], [8.642, 10.486, 14.102], [5.393, 6.525, 21.525], [2.899, 3.839, 17.311], [8.895, 2.527, 23.108], [1.894, 7.779, 23.112], [1.833, 6.249, 17.77], [7.6, 0.366, 16.73], [0.146, 5.117, 22.009], [5.396, 9.248, 21.716], [3.646, 5.116, 22.007], [7.146, 1.231, 23.479], [8.671, 0.683, 18.474], [7.146, 5.114, 22.006], [1.894, 6.529, 21.527], [1.895, 2.527, 23.104], [7.146, 10.365, 22.005], [3.645, 3.673, 23.532], [4.003, 9.659, 16.325], [0.271, 3.966, 17.53], [2.894, 2.264, 16.224], [2.912, 0.598, 16.948], [9.281, 8.002, 13.736], [8.344, 2.598, 18.786], [1.63, 7.717, 16.596], [5.7, 6.275, 17.454], [0.288, 8.653, 16.081], [1.522, 4.819, 16.5], [8.39, 5.366, 17.194], [7.688, 7.344, 14.006], [2.05, 8.868, 18.254], [10.367, 2.587, 16.289], [0.202, 4.707, 19.934], [8.603, 8.852, 17.863], [3.079, 6.645, 14.582], [5.334, 9.159, 19.545], [7.737, 5.702, 14.593], [0.537, 6.913, 12.249]]}, "structure_after_r2SCAN": {"cell_angstrom": [10.5, 10.5, 29.0], "elements": "Si O O O O Si Si O O O Si O Si O O Si Si O Si Si O O O O O O O Si O O Si O O O O O O O Si O Si Si O O Si O Si O O O O Si O O O O Si O O O Si O O Si O O Si O O Si Si Si O O O O Hf O O Hf Hf O O O O O Hf O O O O O Hf O O O Hf O O O O O O Hf O O Hf Hf Hf O O O O O Hf O O Hf Hf Hf O O Hf O O Hf O O O O Hf Hf O O Hf O Hf O Hf Hf O Hf Hf O Al O Al O O O Al O O Al O Al O Al O O Al Al O O", "tags": "11111010010010001101010101001101001111001001101010010010000111100101101111211121121112111212112221221111212212122111111222222121212211222212222211111111111111111111", "positions_angstrom": [[7.818, 4.42, 15.52], [8.965, 7.987, 10.955], [2.198, 8.282, 10.848], [7.012, 1.778, 13.337], [6.463, 3.495, 15.77], [1.683, 9.349, 6.19], [9.212, 6.775, 9.882], [3.358, 4.165, 8.785], [4.925, 0.256, 5.947], [0.324, 9.459, 12.286], [9.61, 0.079, 6.374], [5.833, 0.377, 8.414], [3.098, 1.642, 11.607], [0.012, 7.313, 9.066], [5.95, 8.423, 5.618], [5.747, 9.278, 8.684], [8.274, 2.064, 10.307], [0.301, 4.294, 12.669], [7.364, 8.308, 6.462], [8.508, 1.033, 12.914], [2.105, 6.207, 8.033], [1.321, 5.98, 15.186], [8.967, 1.576, 6.196], [9.866, 1.882, 13.153], [4.511, 8.769, 7.738], [5.751, 8.76, 10.167], [7.072, 8.589, 8.045], [4.584, 9.181, 6.144], [9.664, 2.821, 10.759], [5.839, 0.013, 11.953], [1.116, 0.447, 8.495], [1.693, 2.398, 11.838], [8.209, 4.13, 6.886], [3.106, 8.949, 5.466], [7.054, 4.972, 19.685], [2.913, 6.347, 12.732], [8.435, 0.721, 11.295], [6.747, 7.955, 12.555], [8.014, 2.541, 7.118], [8.266, 6.064, 8.786], [9.925, 8.1, 12.298], [0.682, 6.831, 7.661], [0.907, 7.991, 6.583], [2.751, 0.111, 12.014], [5.745, 8.904, 11.776], [1.533, 2.036, 8.48], [0.148, 2.804, 12.082], [8.243, 2.182, 8.69], [1.517, 5.124, 10.434], [2.145, 10.183, 7.501], [6.48, 2.259, 6.71], [1.608, 9.693, 11.311], [10.131, 0.107, 7.931], [10.202, 5.732, 7.005], [4.459, 2.152, 12.378], [7.892, 6.78, 6.293], [8.597, 5.654, 7.237], [3.987, 2.076, 7.52], [8.492, 9.428, 6.054], [9.492, 5.492, 10.814], [0.415, 5.461, 11.575], [3.748, 6.387, 10.204], [6.735, 2.44, 10.835], [5.31, 1.259, 7.151], [0.48, 10.253, 5.496], [3.543, 1.816, 10.066], [3.064, 2.584, 8.718], [1.096, 10.483, 10.016], [4.312, 8.334, 12.196], [2.675, 5.5, 9.353], [3.31, 7.285, 11.505], [5.959, 1.618, 12.036], [5.087, 3.773, 18.496], [-0.144, 7.14, 19.407], [1.606, 8.994, 21.493], [1.186, 2.695, 15.31], [5.95, 1.244, 15.54], [4.187, 2.43, 15.348], [8.605, 8.994, 21.492], [4.676, 4.166, 16.4], [1.921, 6.934, 19.271], [3.357, 8.668, 23.306], [3.077, 2.034, 19.227], [8.907, 3.282, 15.252], [9.822, 9.886, 19.522], [1.602, 1.021, 21.292], [1.553, 3.408, 18.94], [6.508, 7.59, 19.21], [2.903, 8.018, 15.516], [5.106, 3.742, 21.492], [4.939, 8.941, 17.421], [8.606, 3.746, 21.495], [5.144, 5.736, 19.21], [3.99, 5.371, 15.121], [3.355, 0.975, 23.246], [-0.145, 6.227, 23.256], [3.357, 10.107, 21.775], [7.247, 8.075, 15.338], [6.856, 6.226, 23.251], [1.607, 3.746, 21.49], [3.91, 7.467, 19.389], [9.763, 0.72, 16.635], [6.66, 10.212, 19.57], [5.019, 1.902, 19.213], [-0.142, 3.416, 23.305], [5.271, 1.305, 17.456], [5.105, 7.521, 22.882], [-0.145, 10.109, 21.776], [6.485, 7.751, 17.104], [6.854, 3.416, 23.307], [0.669, 1.657, 18.712], [-0.145, 8.669, 23.305], [8.603, 1.022, 21.295], [3.098, 5.021, 19.667], [8.943, 9.348, 15.578], [4.836, 10.271, 15.021], [3.675, 10.109, 19.642], [8.681, 4.226, 18.656], [8.76, 8.091, 19.534], [8.605, 7.522, 22.882], [8.607, 6.273, 21.298], [3.357, 6.226, 23.254], [5.105, 2.27, 22.881], [5.103, 1.021, 21.295], [-0.145, 0.976, 23.248], [1.929, 0.12, 18.633], [6.854, 8.667, 23.306], [8.552, 10.356, 13.938], [5.103, 6.269, 21.298], [2.638, 3.601, 17.092], [8.606, 2.27, 22.881], [1.605, 7.523, 22.886], [1.589, 6.002, 17.573], [7.369, 0.182, 16.526], [-0.144, 4.861, 21.783], [5.107, 8.992, 21.49], [3.357, 4.859, 21.78], [6.856, 0.975, 23.252], [8.438, 0.48, 18.263], [6.856, 4.858, 21.78], [1.604, 6.273, 21.301], [1.606, 2.271, 22.878], [6.857, 10.109, 21.778], [3.356, 3.417, 23.306], [3.767, 9.47, 16.116], [0.014, 3.749, 17.302], [2.642, 2.038, 15.993], [2.65, 0.38, 16.734], [9.15, 7.895, 13.689], [8.058, 2.389, 18.567], [1.397, 7.492, 16.427], [5.435, 6.049, 17.245], [0.065, 8.45, 15.975], [1.28, 4.59, 16.264], [8.132, 5.182, 16.978], [7.557, 7.165, 13.841], [1.798, 8.632, 18.078], [10.124, 2.369, 16.057], [-0.082, 4.454, 19.718], [8.339, 8.658, 17.661], [2.863, 6.473, 14.44], [5.051, 8.921, 19.314], [7.556, 5.508, 14.369], [0.496, 6.893, 12.274]]}, "run_times": ["melt and quench of 2 cells with the learned potential PET-MAD, 64 runs (164 atoms): 2,243 to 5,578 s each on 4 vCPUs (AMD EPYC, Intel Xeon).", "r²SCAN relaxation, 128 runs (164 atoms): 92 to 671 s each on 16 vCPUs (AMD EPYC, Intel Xeon).", "HSE06 single point, 4 runs (164 atoms): 344 to 856 s each on 16 vCPUs (AMD EPYC, Intel Xeon)."]}